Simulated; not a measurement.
{"material": "amorphous SiO₂/largely crystalline HfO₂ with an oxide layer of 75% U and 25% B", "family": "dipole layers between amorphous silica and largely crystalline hafnia", "design": {"dopant": "U", "codopant": "B", "share": 25}, "added_cations_1e14_per_cm2": {"B": 1.81, "U": 5.44}, "method": "Learned potentials made this structure. NEP89 quenched the two films, and PET-MAD relaxed them, and then, with every mass set to 25 u, melted the middle of the stack at 5000 K, held it at 3200 K for 4.5 ps, cooled it to 1400 K in 9 ps and then to 100 K, and relaxed it. r²SCAN at 500 eV (PAW, Γ point, dipole correction) then relaxed it for up to 12 steps, towards 0.12 eV/Å. Atoms tagged 0 stayed where the potentials put them, and those tagged 2 moved as one body. The undoped stacks' and crystalline oxides' values were calculated beforehand in the DFT code, with the same PAW files. A threshold shift is the vacuum step of a blank, which is the same stack with a layer of HfO₂, less this stack's.", "check_against_measurements": "This method missed its check: for six elements, differences between mean shifts were 0.32 V off, where 0.25 was allowed and predicting no change gives 0.44. That supports a large change's direction, and not its size. The other quantities are unchecked. No measured shift was compared for B. No measured shift was compared for U.", "limits": "There is no silicon channel, gate metal or fixed charge, and the layer was put at the interface by hand. The potentials have no explicit long-range electrostatics. PET-MAD's energies favour large dipoles more than r²SCAN's do, so it probably exaggerates differences between layers. The slab's free faces can set its gap. The melt's height is fixed by an assumed volume for each oxide, which the added thickness mostly repeats.", "note": "This is one small glass. Its step scatters from glass to glass by 0.6 to 1.2 V, depending on the layer, so only the mean of many is a prediction. A state's shares are as the DFT code divides it among the atoms, and another division would give other shares.", "zero_of_the_shifts": "The blank only adds HfO₂ to HfO₂, which should shift nothing, yet its vacuum step lies 0.26 ± 0.05 V from that of the stack with no layer, for an unknown cause. So the zero of these shifts is unsure by about that much, and those from the blank were mostly more negative than the measured ones.", "threshold_shift_of_all_cells_V": {"mean": -0.336, "standard_error": 0.064, "cells": 117, "mean_from_the_stack_with_no_layer": -0.076}, "r2SCAN": {"vacuum_step_hafnia_less_silica_eV": -1.851, "slab_gap_eV": 1.378, "highest_filled_state_shares": {"O": 0.93, "Si": 0.02, "Hf": 0.02, "U": 0.01, "B": 0.02}, "lowest_empty_state_shares": {"O": 0.1, "Si": 0.0, "Hf": 0.0, "U": 0.9, "B": 0.0}, "threshold_shift_V": 0.5, "largest_force_left_eV_per_angstrom": 0.736, "dopants": {"B": {"effective_coordination_number": 2.92, "oxygen_bond_angstrom": 1.369, "share_of_its_oxygens_on_Si": 0.17, "share_of_its_oxygens_on_Hf": 0.33}, "U": {"effective_coordination_number": 3.67, "oxygen_bond_angstrom": 1.944, "share_of_its_oxygens_on_Si": 0.0, "share_of_its_oxygens_on_Hf": 0.57}}, "Si_O_Si_bridges": 47, "oxygens_on_one_Si": 3, "O_O_bonds": 0}, "structure_from_the_learned_potentials": {"cell_angstrom": [10.5, 10.5, 30.0], "elements": "O O O O Si O O Si O Si O Si O O O O O Si Si O O Si Si Si O Si O O O Si O O O Si Si O O O Si O Si O O Si O Si O O Si O O O O O Si O O O O O O Si O Si Si O O O Si O O Si O O Hf O O O O O Hf O Hf Hf O O O Hf Hf O Hf Hf O O Hf Hf O O O O O O O O O Hf O O Hf Hf O O O O O O O Hf O O O Hf Hf Hf O Hf Hf O O O Hf O O O Hf O O O Hf O Hf O Hf O O U O O O O O U U O O O O O O U O O O O O U O O B B U O O", "tags": "11101010110011101010101001111111010100000111000000000001100111001111000111221212221211212222211111112212122121221211212111211122221221122111212211111111111111111111111111111", "positions_angstrom": [[2.468, 3.478, 11.442], [8.422, 8.389, 9.749], [9.643, 2.309, 11.966], [5.884, 2.443, 5.5], [0.1, 1.225, 11.197], [0.564, 1.267, 5.415], [6.946, 1.735, 12.045], [8.22, 1.629, 8.3], [8.533, 5.88, 9.314], [3.082, 4.872, 10.772], [4.979, 0.571, 7.266], [3.121, 4.092, 7.683], [6.066, 5.473, 13.364], [0.504, 9.322, 9.483], [10.417, 7.897, 11.549], [8.508, 2.124, 5.26], [5.223, 6.436, 17.979], [9.2, 8.319, 5.877], [1.516, 8.179, 8.97], [8.0, 7.351, 5.271], [5.643, 0.717, 9.98], [5.835, 0.018, 8.518], [5.549, 6.262, 11.864], [1.862, 1.843, 8.777], [3.276, 1.653, 5.631], [4.477, 7.782, 9.084], [8.361, 1.95, 9.826], [3.177, 4.84, 9.16], [9.847, 5.43, 11.435], [0.504, 6.474, 11.01], [7.719, 4.031, 11.17], [0.852, 6.75, 9.438], [7.012, 6.582, 7.548], [8.293, 5.502, 10.881], [3.934, 6.487, 6.17], [3.013, 8.385, 9.547], [9.583, 1.3, 7.497], [5.411, 6.386, 5.476], [4.66, 1.943, 6.45], [0.157, 7.94, 5.228], [6.974, 6.236, 5.947], [9.636, 10.402, 11.241], [3.113, 1.692, 9.77], [8.151, 2.508, 11.32], [1.915, 0.639, 7.686], [9.534, 1.0, 5.893], [1.792, 3.168, 7.815], [2.84, 7.321, 5.311], [8.152, 7.243, 8.508], [7.395, 0.229, 8.112], [2.162, 9.77, 5.425], [4.149, 7.168, 7.612], [7.429, 4.682, 5.629], [3.195, 5.057, 6.395], [1.643, 8.293, 5.808], [4.266, 1.548, 12.073], [5.085, 6.833, 10.192], [9.048, 9.944, 5.626], [7.467, 2.858, 7.542], [7.165, 6.471, 11.469], [4.442, 4.99, 11.602], [5.676, 0.812, 11.612], [4.41, 3.12, 7.539], [1.981, 0.748, 6.04], [2.871, 1.88, 11.374], [0.54, 1.789, 9.723], [5.535, 8.962, 8.718], [1.573, 1.032, 11.895], [7.337, 3.072, 5.934], [9.196, 7.953, 7.48], [1.437, 8.235, 7.405], [9.77, 8.975, 10.486], [9.83, 0.193, 17.067], [0.362, 8.717, 21.168], [2.166, 0.542, 24.344], [0.414, 6.941, 24.768], [0.595, 0.256, 19.679], [2.17, 9.789, 22.76], [0.424, 2.924, 17.628], [5.667, 9.796, 22.756], [9.165, 0.544, 24.342], [5.667, 7.27, 22.957], [9.272, 9.792, 20.394], [5.666, 0.546, 24.341], [10.382, 6.2, 17.672], [3.62, 0.594, 20.532], [5.666, 2.019, 22.951], [6.484, 8.219, 17.262], [7.418, 8.383, 23.24], [7.417, 4.501, 24.713], [5.666, 5.796, 24.345], [0.418, 3.129, 23.242], [3.918, 4.5, 24.717], [0.616, 3.06, 21.145], [8.998, 6.322, 19.346], [4.144, 2.24, 19.401], [5.232, 8.76, 18.9], [5.07, 0.596, 14.838], [2.315, 2.631, 13.947], [3.944, 3.34, 21.131], [0.416, 4.499, 24.713], [9.167, 7.264, 22.947], [3.852, 8.553, 21.096], [7.42, 6.943, 24.767], [2.424, 8.849, 18.82], [7.417, 3.133, 23.239], [2.166, 7.262, 22.954], [7.396, 9.185, 20.968], [3.915, 8.381, 23.244], [9.224, 3.314, 20.376], [7.417, 9.751, 24.715], [0.415, 9.748, 24.711], [7.151, 10.044, 17.784], [2.167, 2.012, 22.952], [8.73, 1.357, 19.688], [1.932, 6.343, 19.584], [3.914, 6.942, 24.772], [5.489, 9.858, 20.595], [9.168, 2.015, 22.952], [8.484, 4.359, 18.808], [5.46, 8.362, 15.647], [2.019, 4.626, 20.678], [3.916, 3.132, 23.242], [4.778, 8.928, 13.876], [4.599, 3.768, 14.203], [2.118, 9.738, 20.623], [2.166, 5.792, 24.346], [5.666, 4.548, 22.758], [3.916, 1.692, 24.768], [3.918, 9.75, 24.717], [7.148, 1.386, 18.253], [7.415, 1.693, 24.766], [9.164, 9.792, 22.757], [5.93, 1.192, 19.896], [5.892, 4.849, 20.711], [9.167, 4.542, 22.756], [0.416, 1.69, 24.771], [2.611, 3.723, 19.009], [6.832, 4.637, 17.457], [5.651, 3.838, 18.966], [9.166, 5.795, 24.339], [5.072, 1.694, 17.515], [0.417, 8.378, 23.239], [2.169, 4.541, 22.761], [3.149, 3.363, 16.374], [4.171, 1.975, 15.622], [0.934, 4.488, 15.341], [2.825, 6.154, 14.123], [2.59, 5.99, 17.081], [2.647, 1.212, 18.188], [9.286, 8.373, 18.943], [9.78, 7.838, 16.51], [1.385, 4.577, 17.332], [7.475, 2.832, 16.968], [4.801, 7.465, 12.654], [7.398, 3.41, 21.181], [4.131, 5.839, 20.535], [1.954, 5.864, 11.491], [8.195, 8.669, 15.91], [2.479, 4.443, 13.896], [7.802, 6.576, 17.493], [5.721, 9.963, 12.44], [2.859, 9.203, 14.314], [6.093, 4.81, 15.655], [10.271, 6.994, 14.979], [1.004, 0.619, 17.566], [1.263, 9.122, 16.176], [2.337, 0.583, 15.679], [5.631, 4.738, 14.369], [2.156, 9.728, 15.321], [3.647, 7.197, 18.985], [10.37, 5.194, 20.283], [7.264, 6.21, 20.371]]}, "structure_after_r2SCAN": {"cell_angstrom": [10.5, 10.5, 30.0], "elements": "O O O O Si O O Si O Si O Si O O O O O Si Si O O Si Si Si O Si O O O Si O O O Si Si O O O Si O Si O O Si O Si O O Si O O O O O Si O O O O O O Si O Si Si O O O Si O O Si O O Hf O O O O O Hf O Hf Hf O O O Hf Hf O Hf Hf O O Hf Hf O O O O O O O O O Hf O O Hf Hf O O O O O O O Hf O O O Hf Hf Hf O Hf Hf O O O Hf O O O Hf O O O Hf O Hf O Hf O O U O O O O O U U O O O O O O U O O O O O U O O B B U O O", "tags": "11101010110011101010101001111111010100000111000000000001100111001111000111221212221211212222211111112212122121221211212111211122221221122111212211111111111111111111111111111", "positions_angstrom": [[2.518, 3.532, 11.46], [8.434, 8.392, 9.755], [9.65, 2.358, 11.963], [5.884, 2.443, 5.5], [0.109, 1.266, 11.211], [0.564, 1.267, 5.415], [6.962, 1.795, 12.028], [8.22, 1.629, 8.3], [8.577, 5.874, 9.28], [3.088, 4.938, 10.769], [4.979, 0.571, 7.266], [3.121, 4.092, 7.683], [6.167, 5.704, 13.309], [0.488, 9.36, 9.467], [10.457, 7.966, 11.563], [8.508, 2.124, 5.26], [5.423, 6.395, 18.013], [9.2, 8.319, 5.877], [1.506, 8.218, 8.968], [8.0, 7.351, 5.271], [5.647, 0.72, 9.979], [5.835, 0.018, 8.518], [5.559, 6.401, 11.823], [1.862, 1.843, 8.777], [3.276, 1.653, 5.631], [4.447, 7.812, 9.066], [8.37, 1.987, 9.818], [3.192, 4.852, 9.168], [9.837, 5.518, 11.45], [0.521, 6.531, 11.037], [7.731, 4.088, 11.181], [0.869, 6.787, 9.465], [7.012, 6.582, 7.548], [8.303, 5.55, 10.85], [3.934, 6.487, 6.17], [3.005, 8.444, 9.537], [9.583, 1.3, 7.497], [5.411, 6.386, 5.476], [4.66, 1.943, 6.45], [0.157, 7.94, 5.228], [6.974, 6.236, 5.947], [9.654, 10.439, 11.255], [3.108, 1.71, 9.776], [8.169, 2.562, 11.301], [1.915, 0.639, 7.686], [9.534, 1.0, 5.893], [1.792, 3.168, 7.815], [2.84, 7.321, 5.311], [8.152, 7.243, 8.508], [7.395, 0.229, 8.112], [2.162, 9.77, 5.425], [4.149, 7.168, 7.612], [7.429, 4.682, 5.629], [3.195, 5.057, 6.395], [1.643, 8.293, 5.808], [4.296, 1.612, 12.052], [5.0, 6.828, 10.183], [9.048, 9.944, 5.626], [7.467, 2.858, 7.542], [7.157, 6.56, 11.342], [4.407, 5.089, 11.704], [5.698, 0.868, 11.6], [4.41, 3.12, 7.539], [1.981, 0.748, 6.04], [2.887, 1.927, 11.374], [0.545, 1.806, 9.732], [5.544, 8.958, 8.729], [1.581, 1.122, 11.938], [7.337, 3.072, 5.934], [9.196, 7.953, 7.48], [1.437, 8.235, 7.405], [9.768, 9.014, 10.487], [9.744, 0.76, 17.006], [0.442, 8.754, 21.163], [2.241, 0.565, 24.342], [0.489, 6.963, 24.766], [0.617, 0.192, 19.575], [2.245, 9.811, 22.758], [0.571, 3.19, 17.61], [5.742, 9.819, 22.754], [9.24, 0.566, 24.34], [5.742, 7.292, 22.955], [9.358, 9.804, 20.381], [5.741, 0.568, 24.339], [10.514, 6.227, 17.604], [3.719, 0.591, 20.573], [5.741, 2.042, 22.949], [6.607, 8.265, 17.24], [7.492, 8.405, 23.238], [7.492, 4.523, 24.711], [5.741, 5.818, 24.343], [0.493, 3.151, 23.24], [3.993, 4.522, 24.715], [0.684, 3.054, 21.118], [9.059, 6.305, 19.276], [4.198, 2.23, 19.444], [5.298, 8.779, 18.872], [5.33, 0.641, 14.925], [2.816, 2.711, 13.986], [4.001, 3.38, 21.145], [0.492, 4.521, 24.711], [9.242, 7.287, 22.945], [3.929, 8.565, 21.074], [7.495, 6.965, 24.765], [2.511, 8.767, 18.869], [7.492, 3.155, 23.237], [2.242, 7.284, 22.952], [7.483, 9.166, 20.95], [3.99, 8.403, 23.242], [9.29, 3.334, 20.347], [7.492, 9.773, 24.713], [0.49, 9.77, 24.709], [7.25, 10.095, 17.906], [2.242, 2.034, 22.95], [8.821, 1.413, 19.657], [2.045, 6.224, 19.457], [3.989, 6.964, 24.77], [5.595, 9.883, 20.6], [9.243, 2.037, 22.95], [8.484, 4.286, 18.688], [5.573, 8.408, 15.648], [2.069, 4.6, 20.677], [3.991, 3.154, 23.24], [4.824, 9.025, 13.908], [5.057, 3.86, 14.31], [2.182, 9.773, 20.595], [2.241, 5.814, 24.344], [5.741, 4.57, 22.756], [3.991, 1.714, 24.766], [3.993, 9.772, 24.715], [7.169, 1.444, 18.264], [7.49, 1.716, 24.764], [9.239, 9.814, 22.755], [6.064, 1.216, 19.966], [5.978, 4.824, 20.721], [9.242, 4.564, 22.754], [0.491, 1.712, 24.769], [2.736, 3.754, 19.017], [6.817, 4.742, 17.458], [5.704, 3.79, 18.994], [9.241, 5.817, 24.337], [5.04, 1.418, 17.676], [0.492, 8.4, 23.237], [2.244, 4.563, 22.759], [3.642, 3.514, 16.526], [4.604, 2.089, 15.755], [1.402, 4.58, 15.356], [3.235, 6.213, 14.173], [2.883, 6.231, 17.071], [2.564, 1.315, 18.361], [9.42, 8.367, 18.917], [9.956, 7.972, 16.594], [1.687, 4.781, 17.318], [6.905, 2.826, 16.77], [4.813, 7.62, 12.608], [7.478, 3.423, 21.171], [4.234, 5.901, 20.553], [1.971, 5.917, 11.529], [8.324, 8.75, 16.003], [2.96, 4.516, 13.831], [7.951, 6.654, 17.511], [5.757, 10.058, 12.489], [2.948, 9.386, 14.502], [6.499, 5.212, 15.607], [10.452, 7.224, 15.042], [0.95, 0.982, 17.539], [1.225, 9.515, 16.257], [2.555, 0.839, 15.842], [5.954, 4.967, 14.384], [2.269, 10.025, 15.461], [3.806, 7.24, 19.032], [10.424, 5.176, 20.199], [7.355, 6.17, 20.321]]}, "run_times": ["melt and quench of 2 cells with the learned potential PET-MAD, 64 runs (173 atoms): 2,401 to 6,276 s each on 4 vCPUs (AMD EPYC, Intel Xeon).", "r²SCAN relaxation, 126 runs (173 atoms): 574 to 7,458 s each on 16 vCPUs (AMD EPYC, Intel Xeon).", "HSE06 single point, 4 runs (173 atoms): 693 to 2,666 s each on 16 vCPUs (AMD EPYC, Intel Xeon)."]}